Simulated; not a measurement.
{"formula": "Rb2TbScTe4", "space_group": "P2/m", "property": "point defect", "of": {"defect": "Tb on Sc's site"}, "method": {"name": "HSE06 supercell at one k-point, with the atoms held where r²SCAN+rVV10 left them after a search in PBEsol, and corrected for its size, with the 4f electrons of Tb held in the core, as many as Tb³⁺ has", "program": "VASP 6.6.1, with our DFT code for the band gap and the permittivities, and pydefect 0.10.1 for the correction", "known_error": "This sort of defect wasn't checked systematically, but donors' levels deeper than 0.1 eV were 0.3 eV from measured ones on average, and anion vacancies' 0.5 eV; any level at which the 4f shell of Tb gains or loses an electron is missing, and so is any charge that needs one."}, "notes": ["Charges from +2 to −2 were calculated, in a supercell of 48 atoms whose images lie 9.8 Å apart. There, at one mean-value k-point, away from Γ, VASP relaxed 15 defect structures with PBEsol, and then, with r²SCAN+rVV10, the best at each charge that the defect held. A relaxation stops, often at its first step in the second functional, once it is predicted to gain under 4 meV more in the first or 8 meV in the second, and that gain is counted. One that runs out of steps may have up to 50 meV left. The size correction (after Kumagai and Oba) uses a static permittivity of 7.8 to 15.7 by axis.", "An electron that might trap itself beside it wasn't sought. Only the nearest neighbours are listed, so longer bonds may be left out.", "The remaining notes are on the crystal's structure and ground state.", "Tb is calculated as trivalent, with its 4f electrons held in the core, so their moment and levels are left out. Its PAW file is pslibrary's, regenerated with an added f projector that was set by agreement with VASP.", "The gap in r²SCAN+rVV10 is typically 20 to 30% too narrow, by our tests."], "values": {"host_band_gap_eV": 1.72, "stable_charges": [0], "transition_levels": []}, "structure": {"cell": {"a": 7.626, "b": 4.399, "c": 8.792, "beta": 106.77}, "sites": [["Rb", "1a", 0, 0, 0], ["Rb", "1e", 0.5, 0.5, 0], ["Tb", "1f", 0, 0.5, 0.5], ["Sc", "1g", 0.5, 0, 0.5], ["Te", "2m", 0.2438, 0, 0.6996], ["Te", "2n", 0.2789, 0.5, 0.3059]], "relaxed_in": "r²SCAN+rVV10", "starting_structure": "a calculated one from the Alexandria database"}, "ground_state": {"method": "r²SCAN+rVV10", "program": "our DFT code", "energy_above_hull_meV_per_atom": 8, "magnetic_order_without_4f_moments": "none"}, "notes_on_the_results": {"notes": ["VASP then ran HSE06 on one of the defect's structures and on the perfect cell, with the atoms held. Those are the states that were stable in r²SCAN or might become so, and the hybrid hasn't tested any other charge. The valence-band top is the perfect cell's highest level, moved by r²SCAN's step from its k-point to the true top, and the gap of 1.7 eV is HSE06's by our DFT code. Spin–orbit coupling is left out, and may narrow that gap by up to a few tenths of an eV. The 4f electrons of Tb are held in the core, so any band edge, level or trapping that they would bring is left out.", "The defect is neutral at every Fermi level, with no level found in the gap. No positive state was found to be stable in the gap. No negative state was found to be stable in the gap.", "Counting from the valence-band top, the study from r²SCAN+rVV10's energies, in the same gap, has no level in the gap.", "At a charge of 0, it has 6 Te at 3.10 Å, where Sc had 6 Te at 2.99 Å."]}, "run_times": {"this_property": ["Our DFT code, r²SCAN single point, 2 runs (8 atoms): 7 s (36 k-points) and 17 s (140 k-points) on 4 vCPUs (Intel Xeon).", "Our DFT code, r²SCAN single point with band energies (8 atoms, 36 k-points, bands at 96 k-points): 14 s on 16 vCPUs (Intel Xeon).", "Our DFT code, r²SCAN single point with band energies, 2 runs (8 atoms): 12 s (36 k-points, bands at 21 k-points) and 13 s (72 k-points, bands at 4 k-points) on 4 vCPUs (Intel Xeon).", "Our DFT code, HSE06 single point with band energies (8 atoms, 48 k-points, bands at 1 k-point): 1.9 min on 16 vCPUs (Intel Xeon).", "Our DFT code, r²SCAN DFPT Γ-point phonons, permittivity and Born charges with their ground state (8 atoms, 80 k-points, 384-point k-mesh for the field's response in a reduced basis, 672-point k-mesh for the sum of the electric susceptibility): 9.0 min on 16 vCPUs (Intel Xeon).", "pydefect, finite-size charge corrections, 14 runs: 2 to 4 s each on 4 vCPUs (AMD EPYC), summing to 37 s.", "Its runs, timed or not, include those on the perfect crystal, and the semilocal search for the defect's structures."]}}